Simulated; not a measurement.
{"series": "Al(CH3CH(CH2)CH3)2* + RuCl4* → Al(CH3CH(CH2)CH3)2Cl* + RuCl3* (CH3CH(CH2)CH3 is isobutyl, C4H9), on the clean faces of conductors", "what_changes": "the face", "about": "These values are gathered from the members' own records, and the series may have further members that aren't given here. A pair of members is compared in the methods that have both. The methods disagree on it if two put it in opposite orders, each by more than any stated margin, and it's otherwise too close to tell if one is within that margin. Signs are counted likewise. A percentage is null where the mean size is within the margin. Agreement between methods doesn't show that they're right.", "quantities": [{"quantity": "the reaction's energy, in eV", "methods_and_checks": ["Plane-wave PAW DFT. rev-vdW-DF2 made the structures and vibrations, from starts that learned potentials proposed, and r²SCAN+rVV10, optB88-vdW and RPBE are single points on those structures. optB88-vdW is close kin to rev-vdW-DF2, so their agreement shows little, and RPBE has no dispersion, so it binds large fragments too weakly. A star marks what is adsorbed. Each fragment is alone in its cell on a clean face, where a film that grows is crowded and rough. Energies are electronic, with no zero-point energy unless they say so. Against 9 binding energies of H, O and small molecules on Ru, Rh and Ir, derived from measurements, the mean absolute error was 0.33 eV (29% of the mean size) in rev-vdW-DF2, 0.49 (43%) in r²SCAN+rVV10, 0.33 (29%) in optB88-vdW and 0.29 (25%) in RPBE. In rev-vdW-DF2, all of them were too strong. RPBE's error is mostly that of NH₃ and two alkanes, which it binds too weakly or not at all. In rev-vdW-DF2, 7 differences between them of over 0.2 eV (0.61 on average) were 25% off, and 100% had the right sign. So rev-vdW-DF2 missed our pass mark (0.2 eV and 25%, with differences under 50% off and 85% right in sign). Trends between faces are barely tested. No measured case had a halogen, a precursor or a large ligand, or was on Mo or a compound. In all 26 whole reactions that were checked against tabulated enthalpies (of metal halides, carbonyls and RuO₄), all four methods put the way from the gaseous precursor to the film too far uphill, by a mean 1.6 to 1.9 eV a molecule (47% to 57% of the mean size). Their spread doesn't show this error, and how it's shared among the steps is unknown."], "members": [{"member": "RuAl(100)", "note": "RuCl3* is 0.34 eV higher in rev-vdW-DF2 in the lowest pose found with no bond past the usual limit.", "rev-vdW-DF2": -0.7, "r²SCAN+rVV10": -0.59, "optB88-vdW": -0.73, "RPBE": -0.74}, {"member": "RuAl(110)", "rev-vdW-DF2": 0.15, "r²SCAN+rVV10": 0.17, "optB88-vdW": 0.18, "RPBE": 0.38}], "agreement": {"margin": 0.05, "all methods but RPBE": {"on_each_member's_sign": {"agree": 2, "disagree": 0}, "on_each_pair's_order": {"agree": 1, "disagree": 0}}, "all methods": {"on_each_member's_sign": {"agree": 2, "disagree": 0}, "on_each_pair's_order": {"agree": 1, "disagree": 0}}, "r²SCAN+rVV10 against rev-vdW-DF2": {"on_each_member's_sign": {"agree": 2, "disagree": 0}, "on_each_pair's_order": {"agree": 1, "disagree": 0}, "mean_difference": 0.065, "mean_absolute_difference_as_percent_of_the_mean_size": 15.3, "mean_absolute_difference_in_changes_between_members_as_percent_of_their_mean_size": 10.6}, "optB88-vdW against rev-vdW-DF2": {"on_each_member's_sign": {"agree": 2, "disagree": 0}, "on_each_pair's_order": {"agree": 1, "disagree": 0}, "mean_difference": 0.0, "mean_absolute_difference_as_percent_of_the_mean_size": 7.1, "mean_absolute_difference_in_changes_between_members_as_percent_of_their_mean_size": 7.1}, "RPBE against rev-vdW-DF2": {"on_each_member's_sign": {"agree": 2, "disagree": 0}, "on_each_pair's_order": {"agree": 1, "disagree": 0}, "mean_difference": 0.095, "mean_absolute_difference_as_percent_of_the_mean_size": 31.8, "mean_absolute_difference_in_changes_between_members_as_percent_of_their_mean_size": 31.8}}}, {"quantity": "the barrier, as the rise from the reactants to the highest of them, the top and the products, in eV", "methods_and_checks": ["Plane-wave PAW DFT. rev-vdW-DF2 made the structures and vibrations, from starts that learned potentials proposed, and r²SCAN+rVV10, optB88-vdW and RPBE are single points on those structures. optB88-vdW is close kin to rev-vdW-DF2, so their agreement shows little, and RPBE has no dispersion, so it binds large fragments too weakly. A star marks what is adsorbed. Each fragment is alone in its cell on a clean face, where a film that grows is crowded and rough. Energies are electronic, with no zero-point energy unless they say so. Against 15 barriers of small molecules on Ru, Rh, Ir and NiAl, derived from measurements (three are those of functionals that match molecular beams, one of them RPBE), the mean absolute error was 0.41 eV (46% of the mean size) in rev-vdW-DF2, 0.50 (55%) in r²SCAN+rVV10, 0.35 (39%) in optB88-vdW and 0.16 (18%) in RPBE. On average rev-vdW-DF2 put the 7 from the gas 0.56 eV (77%) too low, the 5 splittings on the surface 0.29 eV (31%) too low and the 3 recombinations 0.28 eV (22%) too high. In rev-vdW-DF2, 29 differences between them of over 0.2 eV (0.87 on average) were 58% off, and 86% had the right sign. So rev-vdW-DF2 missed our pass mark (0.2 eV and 25%, with differences under 50% off and 85% right in sign). RPBE met it. Trends between faces are barely tested. No measured case had a halogen, a precursor or a large ligand, or was on Mo or a silicide. In all 26 whole reactions that were checked against tabulated enthalpies (of metal halides, carbonyls and RuO₄), all four methods put the way from the gaseous precursor to the film too far uphill, by a mean 1.6 to 1.9 eV a molecule (47% to 57% of the mean size). Their spread doesn't show this error, and how it's shared among the steps is unknown."], "members": [{"member": "RuAl(100)", "note": "RuCl3* is 0.34 eV higher in rev-vdW-DF2 in the lowest pose found with no bond past the usual limit. ", "rev-vdW-DF2": 0.16, "r²SCAN+rVV10": 0.29, "optB88-vdW": 0.1, "RPBE": 0.55}, {"member": "RuAl(110)", "r²SCAN+rVV10": 0.81, "optB88-vdW": 0.82, "RPBE": 1.21}]}]}